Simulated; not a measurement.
{"formula": "WFe4Ni", "space_group": "F-43m", "property": "magnetocrystalline anisotropy and orbital moments", "method": {"name": "r²SCAN with spin–orbit coupling, by second variation with a local stand-in for r²SCAN's exchange–correlation kernel in the spins' response", "program": "dft", "known_error": "We haven't tested its orbital moments against measurements."}, "notes": ["Orbital moments are means over a site's atoms, within atomic spheres, in second variation, and positive where parallel to the atom's spin.", "The finest k-mesh has 512 points, with 52 empty bands and a smearing of 0.1 eV.", "The remaining notes are on the crystal's structure and ground state.", "r²SCAN puts the magnetic metals Cr, Fe and Co too low in energy beside many of their compounds, so one that has been made can seem unstable, most of all where that element is among its competing phases.", "The magnetic orders were compared without spin–orbit coupling, which is strong on W, and can change which is lowest.", "r²SCAN can give a metal moments that are too large, or that the real one lacks, and can choose the wrong order."], "values": {"anisotropy_constant_MJ_per_m3": null, "spin_magnetisation_T": 1.27, "orbital_moments_μB": {"spins along a": {"W": -0.038, "Fe": 0.055, "Ni": 0.019}}}, "structure": {"cell": {"a": 6.592}, "sites": [["W", "4a", 0, 0, 0], ["Fe", "16e", 0.6251, 0.6251, 0.6251], ["Ni", "4c", 0.25, 0.25, 0.25]], "relaxed_in": "r²SCAN", "starting_structure": "a calculated one from the Alexandria database"}, "ground_state": {"method": "r²SCAN", "program": "dft", "energy_above_hull_meV_per_atom": 248, "magnetic_order": "ferrimagnetic"}, "notes_on_the_results": {"notes": ["Spin–orbit coupling is added to the collinear state by second variation. In r²SCAN the spin moments within atomic spheres are W −0.92, Fe 2.23, Ni 0.41 μB.", "The crystal and its order are cubic, so to second order in the coupling no direction is favoured. The fourth-order constant that is left isn't calculated. In a metal it is usually some hundredths of a MJ/m³, but can be much more where an atom has a large orbital moment."]}, "run_times": {"this_property": ["r²SCAN single point with force-theorem magnetic anisotropy (6 atoms, 8×8×8 k-mesh, spin-polarised): 53 s on 4 vCPUs (Intel Xeon)."]}}